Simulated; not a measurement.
{"formula": "CaMnSiO4", "space_group": "Cmcm", "property": "electric field gradients and quadrupole couplings", "method": {"name": "r²SCAN+U (U = 1.7 eV on Mn)", "program": "dft", "known_error": "In our tests on 74 crystals, none a known magnet or with a U, 83 quadrupole couplings lay typically 10% from the measured ones, but small ones can be far off, and in four salts with nearly degenerate d orbitals Fe's Mössbauer splittings were mostly 1.6 to 3 times too large."}, "notes": ["The gradients are for atoms at rest. Vzz is the tensor's principal value of largest size. A coupling is the size of eQVzz/h, for the isotope's tabulated quadrupole moment Q (Stone, IAEA, INDC(NDS)-0833, 2021). A site's number counts its element's sites in the structure's order.", "The gradients are those of the magnetic state, whose order, uneven filling of the orbitals or slight distortion can give a site a gradient or an asymmetry that the structure's symmetry forbids. Where it makes a site's atoms differ, the largest is given. An NQR line leaves out the hyperfine field of that order, which would split it.", "The remaining notes are on the crystal's structure and ground state.", "In our tests on oxides of divalent Mn or Ni, the gap in r²SCAN with a U was mostly too narrow, by up to 1.8 eV.", "r²SCAN+U can choose the wrong magnetic order, or give one to a crystal that really has none."], "caution": "Some of these results are doubtful; see the notes after them.", "values": {"sites": {"Ca": {"Vzz_1e21_V_per_m2": 1.62, "asymmetry": 0.25, "isotope": "43Ca", "quadrupole_coupling_size_MHz": 1.6, "highest_NQR_line_MHz": 0.34}, "Mn": {"Vzz_1e21_V_per_m2": -7.78, "asymmetry": 0.74, "Vzz_axis": "along c", "isotope": "55Mn", "quadrupole_coupling_size_MHz": 62.1, "highest_NQR_line_MHz": 17.1}, "Si": {"Vzz_1e21_V_per_m2": 1.34, "asymmetry": 0.71}, "O1": {"Vzz_1e21_V_per_m2": 5.76, "asymmetry": 0.58, "isotope": "17O", "quadrupole_coupling_size_MHz": 3.57, "highest_NQR_line_MHz": 1.01}, "O2": {"Vzz_1e21_V_per_m2": -4.24, "asymmetry": 0.86, "isotope": "17O", "quadrupole_coupling_size_MHz": 2.63, "highest_NQR_line_MHz": 0.711}}}, "structure": {"cell": {"a": 5.907, "b": 9.045, "c": 6.501}, "sites": [["Ca", "4a", 0, 0, 0], ["Mn", "4c", 0, 0.3341, 0.25], ["Si", "4c", 0, 0.642, 0.25], ["O", "8f", 0, 0.2557, 0.5446], ["O", "8g", 0.2182, 0.5272, 0.25]], "relaxed_in": "r²SCAN+U (U = 1.7 eV on Mn)", "starting_structure": "a calculated one from the Alexandria database"}, "ground_state": {"method": "r²SCAN+U", "program": "dft", "energy_above_hull_meV_per_atom": 44, "magnetic_order": "antiferromagnetic"}, "notes_on_the_results": {"notes": ["By Löwdin's projections, Mn's d orbitals hold 5.21 electrons, and dxy + dx²−y² − (dxz + dyz)/2 − dz² is −0.03, with z along the axis of Vzz. These counts move charge from anions to cations, so they compare only between sites with like neighbours, and to about 0.03 electron. A positive imbalance makes Vzz more positive, but uneven p orbitals, which aren't counted, often outweigh it.", "Where the asymmetry is near 1, Vzz's sign and axis say little.", "The remaining notes are on the crystal's structure and ground state.", "The crystal lies 44 meV per atom above another structure of this formula, one from the Materials Project in space group Pnma."]}, "run_times": {"this_property": ["r²SCAN+U single point with electric field gradients (28 atoms, 120 k-points, spin-polarised): 30 s on 16 vCPUs (AMD EPYC).", "r²SCAN+U single point (28 atoms, 120 k-points, spin-polarised): 37 s on 16 vCPUs (AMD EPYC).", "Together these used 18 vCPU-minutes."]}}